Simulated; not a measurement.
{"material": "amorphous Sc₀.₆Si₀.₄O₁.₀₃N₀.₄₄ on SiGe₃", "family": "amorphous insulators on silicon, germanium and other cubic channels", "design": {"channel": "SiGe3", "host": "Sc", "guest": "Si", "share": 0.4, "nitrogen": 0.3}, "what": "one cell of amorphous Sc₀.₆Si₀.₄O₁.₀₃N₀.₄₄", "formula": "Sc27N19O48Si18", "method": "Quenched from the melt with the learned potential PET-MAD, which also gave the vibrations, and relaxed with its cell in r²SCAN (our DFT code). The gap with vibrations is from one snapshot, so its difference from the gap at rest is noisy. A gap is at Γ. It passes over one filled level for every 20 anions, and up to as many empty ones that are spread over fewer than ten atoms. The optical permittivity is from r²SCAN in VASP.", "check_against_measurements": {"summary": "This method failed its check, against internal photoemission from one group on 12 channels and photoemission from seven groups on silicon. Between channels, a change in the insulator's conduction edge over the channel's valence edge was 0.68 eV off (root mean square), where 0.5 was allowed and predicting no change gives 0.70. A change of insulator was 0.69 eV off for electrons, against 0.64, and 0.87 for holes, against 0.92. Without silica, both were about twice as far off as predicting no change. Against internal photoemission, the conduction edges of insulators other than silica lay 0.5 eV too low on silicon, on average, and 0.5 eV too high on germanium. Barriers for holes were 0.7 eV too high on average, and Al₂O₃'s and HfO₂'s on silicon 0.9 to 2.3 eV too high. Nine of the alloy channels weren't compared, SiGe among them. The channel's gap, which the barrier for electrons subtracts, is unchecked, as are the density, the permittivity and the bonds.", "properties": {}}, "caveats": ["By our own rule, a cell is partly crystallised if its cations' strongest Bragg peak is over half a perfect crystal's. Glassy ones have 0.15 to 0.4 of it, and some lie between.", "The hybrid's gaps of these glasses can miss those of real films by about 2 eV either way. Silica's is 9.9 eV against a measured 8.9 (Afanas'ev and Stesmans, 2000)."], "quench_ps": 14.7, "partly_crystallised": false, "density_g_cm3": 3.271, "optical_permittivity_zz": 3.889, "gap_ev": {"r2scan": 3.706, "hse06": 4.599, "dielectric_dependent_pbe0": 5.424, "dielectric_dependent_pbe0_with_vibrations": 5.599}, "cations": {"Sc": {"anions_around": 5.815, "median_bond_angstrom": 2.16}, "Si": {"anions_around": 4.0, "median_bond_angstrom": 1.679}}, "largest_force_left_ev_angstrom": 0.03, "structure_from_learned_potential": {"lattice_angstrom": [[11.181, 0.0, 0.0], [0.0, 11.181, 0.0], [0.0, 0.0, 11.181]], "sites_fractional": [["Si", 0.1303, 0.4713, 0.1979], ["Sc", 0.6855, 0.8812, 0.2879], ["O", 0.3065, 0.7979, 0.3014], ["Sc", 0.2384, 0.9176, 0.9185], ["N", 0.2003, 0.2975, 0.8167], ["O", 0.77, 0.6305, 0.6596], ["Si", 0.2251, 0.1485, 0.796], ["Si", 0.5001, 0.9783, 0.0898], ["Si", 0.6564, 0.4051, 0.155], ["O", 0.4153, 0.1036, 0.4701], ["Sc", 0.0758, 0.0814, 0.5638], ["N", 0.1632, 0.0033, 0.2693], ["N", 0.3551, 0.7359, 0.5937], ["O", 0.3937, 0.983, 0.1886], ["N", 0.5886, 0.3814, 0.0219], ["O", 0.9504, 0.7695, 0.4928], ["O", 0.6525, 0.29, 0.253], ["O", 0.3662, 0.2736, 0.1635], ["O", 0.0527, 0.8364, 0.923], ["Si", 0.6176, 0.6473, 0.2001], ["N", 0.6467, 0.0591, 0.3537], ["O", 0.4194, 0.9203, 0.7213], ["N", 0.2784, 0.7509, 0.8359], ["Si", 0.0936, 0.7617, 0.5293], ["O", 0.8915, 0.0007, 0.8524], ["Si", 0.3938, 0.7702, 0.7372], ["N", 0.6112, 0.6555, 0.047], ["O", 0.6036, 0.4928, 0.7882], ["O", 0.8049, 0.5779, 0.4272], ["Si", 0.2439, 0.6645, 0.3096], ["O", 0.9855, 0.3532, 0.461], ["Sc", 0.3252, 0.9518, 0.5634], ["Si", 0.7299, 0.1861, 0.3294], ["Sc", 0.9347, 0.3274, 0.144], ["O", 0.9972, 0.4855, 0.2599], ["Si", 0.3146, 0.3917, 0.7823], ["Sc", 0.6047, 0.8846, 0.6514], ["Sc", 0.9897, 0.1225, 0.9656], ["O", 0.0919, 0.4126, 0.0711], ["Sc", 0.521, 0.533, 0.9393], ["Sc", 0.937, 0.5975, 0.7587], ["Si", 0.553, 0.0484, 0.4731], ["O", 0.5319, 0.1058, 0.0334], ["O", 0.9609, 0.178, 0.6544], ["O", 0.2127, 0.3963, 0.5287], ["O", 0.8698, 0.9139, 0.3316], ["Sc", 0.2466, 0.5753, 0.5492], ["O", 0.5327, 0.2181, 0.8334], ["N", 0.5781, 0.5052, 0.2488], ["Sc", 0.3908, 0.4139, 0.2818], ["Sc", 0.9835, 0.0292, 0.2282], ["O", 0.6902, 0.4117, 0.5998], ["N", 0.7958, 0.4434, 0.1158], ["O", 0.4038, 0.3377, 0.6777], ["Sc", 0.6339, 0.4168, 0.4187], ["Sc", 0.0529, 0.3958, 0.8882], ["O", 0.1234, 0.0634, 0.8613], ["Sc", 0.3277, 0.2469, 0.54], ["Sc", 0.1186, 0.6943, 0.0353], ["N", 0.0861, 0.5872, 0.8826], ["Sc", 0.8126, 0.0798, 0.7105], ["O", 0.8316, 0.538, 0.8928], ["N", 0.2428, 0.1063, 0.6496], ["O", 0.5283, 0.7316, 0.7872], ["N", 0.7247, 0.8177, 0.4991], ["O", 0.2723, 0.5273, 0.7327], ["Si", 0.9196, 0.8905, 0.9457], ["O", 0.6264, 0.9115, 0.1192], ["Si", 0.732, 0.6667, 0.5138], ["N", 0.5886, 0.6072, 0.5359], ["Sc", 0.4674, 0.7195, 0.4462], ["Sc", 0.7634, 0.373, 0.9181], ["N", 0.6154, 0.0741, 0.6134], ["O", 0.9734, 0.6874, 0.1314], ["O", 0.2256, 0.8511, 0.0848], ["O", 0.8975, 0.989, 0.5624], ["O", 0.0615, 0.1728, 0.1337], ["Sc", 0.8194, 0.625, 0.0507], ["O", 0.6592, 0.9429, 0.8099], ["Sc", 0.934, 0.6403, 0.3094], ["Sc", 0.5957, 0.259, 0.6794], ["O", 0.7441, 0.2639, 0.4531], ["Sc", 0.4507, 0.2653, 0.9994], ["N", 0.1923, 0.369, 0.2943], ["Sc", 0.5072, 0.047, 0.8453], ["O", 0.1601, 0.194, 0.4349], ["O", 0.9299, 0.9725, 0.0688], ["N", 0.2167, 0.5951, 0.1785], ["O", 0.4567, 0.9025, 0.9701], ["Sc", 0.8768, 0.3277, 0.6003], ["O", 0.3322, 0.0931, 0.8851], ["O", 0.5527, 0.7481, 0.2854], ["Si", 0.1825, 0.6438, 0.7823], ["O", 0.1452, 0.8998, 0.5393], ["O", 0.3804, 0.4219, 0.9087], ["O", 0.3497, 0.5861, 0.3826], ["N", 0.1329, 0.6691, 0.4124], ["Si", 0.2651, 0.9113, 0.2137], ["O", 0.8142, 0.7907, 0.9474], ["N", 0.1037, 0.6735, 0.6535], ["Sc", 0.2169, 0.1835, 0.2301], ["O", 0.9595, 0.4325, 0.7206], ["O", 0.7595, 0.2478, 0.7496], ["Sc", 0.6248, 0.8106, 0.9434], ["O", 0.8573, 0.1709, 0.2582], ["O", 0.7591, 0.695, 0.2251], ["N", 0.9179, 0.284, 0.9604], ["Si", 0.6483, 0.538, 0.6612], ["O", 0.5006, 0.9051, 0.4853], ["Si", 0.86, 0.8832, 0.4748], ["Si", 0.1221, 0.3393, 0.4282], ["O", 0.4647, 0.3506, 0.4284]]}, "structure_after_r2scan": {"lattice_angstrom": [[11.204, -0.177, 0.059], [-0.177, 11.176, -0.051], [0.059, -0.051, 11.168]], "sites_fractional": [["Si", 0.1346, 0.4687, 0.1972], ["Sc", 0.6884, 0.8837, 0.2872], ["O", 0.3025, 0.8033, 0.3031], ["Sc", 0.2244, 0.9185, 0.9183], ["N", 0.2064, 0.2951, 0.8182], ["O", 0.7721, 0.6261, 0.6536], ["Si", 0.2269, 0.1464, 0.798], ["Si", 0.5031, 0.9827, 0.0921], ["Si", 0.6574, 0.4071, 0.1508], ["O", 0.4185, 0.1034, 0.4767], ["Sc", 0.0769, 0.076, 0.5694], ["N", 0.1645, 0.0084, 0.2669], ["N", 0.3622, 0.7291, 0.5993], ["O", 0.3959, 0.9862, 0.1906], ["N", 0.5929, 0.3838, 0.0159], ["O", 0.9503, 0.765, 0.4841], ["O", 0.6525, 0.2912, 0.2471], ["O", 0.3665, 0.2793, 0.1602], ["O", 0.0492, 0.8376, 0.9247], ["Si", 0.6183, 0.6488, 0.2017], ["N", 0.644, 0.0606, 0.3479], ["O", 0.4271, 0.9147, 0.723], ["N", 0.2698, 0.7552, 0.8352], ["Si", 0.0909, 0.7562, 0.5285], ["O", 0.8897, 0.003, 0.8584], ["Si", 0.3939, 0.7659, 0.7449], ["N", 0.6124, 0.6571, 0.0495], ["O", 0.6046, 0.4814, 0.7806], ["O", 0.7993, 0.5714, 0.4206], ["Si", 0.2455, 0.6662, 0.3105], ["O", 0.9902, 0.3611, 0.4651], ["Sc", 0.3274, 0.9497, 0.5674], ["Si", 0.7286, 0.1879, 0.321], ["Sc", 0.9322, 0.3311, 0.1432], ["O", 0.0002, 0.4801, 0.2569], ["Si", 0.3172, 0.3953, 0.7816], ["Sc", 0.6067, 0.891, 0.6469], ["Sc", 0.9879, 0.1262, 0.9694], ["O", 0.0998, 0.4106, 0.0686], ["Sc", 0.5291, 0.5387, 0.9301], ["Sc", 0.9311, 0.595, 0.7616], ["Si", 0.5543, 0.0499, 0.4707], ["O", 0.5321, 0.1105, 0.0325], ["O", 0.9575, 0.1768, 0.6477], ["O", 0.2178, 0.3957, 0.53], ["O", 0.8706, 0.9265, 0.3401], ["Sc", 0.2465, 0.5752, 0.5505], ["O", 0.5197, 0.2153, 0.8278], ["N", 0.5795, 0.5048, 0.247], ["Sc", 0.3945, 0.4168, 0.2819], ["Sc", 0.9853, 0.0339, 0.23], ["O", 0.6923, 0.406, 0.5939], ["N", 0.7985, 0.4486, 0.1154], ["O", 0.4049, 0.3458, 0.6742], ["Sc", 0.6388, 0.415, 0.413], ["Sc", 0.0591, 0.395, 0.8866], ["O", 0.1169, 0.0667, 0.8598], ["Sc", 0.3297, 0.2491, 0.539], ["Sc", 0.1198, 0.6933, 0.0392], ["N", 0.0781, 0.5882, 0.8851], ["Sc", 0.811, 0.0784, 0.7162], ["O", 0.8158, 0.5468, 0.8901], ["N", 0.2452, 0.1028, 0.6515], ["O", 0.518, 0.7181, 0.8063], ["N", 0.7239, 0.8126, 0.4953], ["O", 0.2635, 0.5267, 0.7362], ["Si", 0.9183, 0.8926, 0.9487], ["O", 0.6284, 0.9178, 0.1203], ["Si", 0.7319, 0.6624, 0.5098], ["N", 0.5893, 0.5997, 0.534], ["Sc", 0.4723, 0.7168, 0.45], ["Sc", 0.7669, 0.3744, 0.9122], ["N", 0.6214, 0.0742, 0.6094], ["O", 0.9739, 0.6872, 0.1351], ["O", 0.2244, 0.8524, 0.0861], ["O", 0.8999, 0.973, 0.5795], ["O", 0.0618, 0.1772, 0.1352], ["Sc", 0.818, 0.6293, 0.051], ["O", 0.6587, 0.9437, 0.8081], ["Sc", 0.9353, 0.6331, 0.3077], ["Sc", 0.5952, 0.2586, 0.6794], ["O", 0.7479, 0.2654, 0.4444], ["Sc", 0.4516, 0.2692, 0.9961], ["N", 0.1943, 0.3703, 0.296], ["Sc", 0.5049, 0.0434, 0.8495], ["O", 0.1562, 0.1937, 0.4389], ["O", 0.9303, 0.972, 0.0734], ["N", 0.2168, 0.5975, 0.1791], ["O", 0.4611, 0.9028, 0.9736], ["Sc", 0.8763, 0.3254, 0.5978], ["O", 0.3268, 0.0838, 0.8867], ["O", 0.553, 0.7488, 0.2864], ["Si", 0.1758, 0.6439, 0.7832], ["O", 0.1477, 0.8941, 0.5401], ["O", 0.3841, 0.4294, 0.9066], ["O", 0.3507, 0.5893, 0.381], ["N", 0.1346, 0.6637, 0.4144], ["Si", 0.2652, 0.9148, 0.2145], ["O", 0.8115, 0.7929, 0.9494], ["N", 0.0996, 0.6697, 0.6531], ["Sc", 0.2175, 0.188, 0.2274], ["O", 0.9503, 0.4281, 0.729], ["O", 0.7555, 0.2462, 0.7519], ["Sc", 0.6236, 0.8128, 0.9476], ["O", 0.8541, 0.1741, 0.2472], ["O", 0.7595, 0.6998, 0.2267], ["N", 0.9195, 0.2869, 0.9582], ["Si", 0.6496, 0.5307, 0.6554], ["O", 0.5017, 0.9054, 0.4847], ["Si", 0.8614, 0.8791, 0.4778], ["Si", 0.1248, 0.3391, 0.4306], ["O", 0.4646, 0.3489, 0.4248]]}, "run_times": ["r²SCAN and HSE06 on the channel's crystal in our DFT code (8 atoms): 227 s on 16 vCPUs (AMD EPYC).", "melt, quench and vibrations of the glass with PET-MAD, 6 runs (112 atoms): 1,580 to 2,376 s each on 4 vCPUs (AMD EPYC, Intel Xeon).", "r²SCAN relaxation of the glass in our DFT code, 6 runs (112 atoms): 109 to 357 s each on 16 vCPUs (AMD EPYC, Intel Xeon).", "levels of the glass in our DFT code, once with HSE06 and twice with dielectric-dependent PBE0, 6 runs (112 atoms): 243 to 431 s each on 16 vCPUs (AMD EPYC, Intel Xeon).", "melt and quench of the insulator on the channel with PET-MAD, 10 runs (238 atoms): 592 to 5,732 s each on 16 vCPUs (AMD EPYC, Intel Xeon).", "r²SCAN relaxation of the stack in our DFT code, 10 runs (238 atoms): 177 to 465 s each on 16 vCPUs (AMD EPYC, Intel Xeon)."]}